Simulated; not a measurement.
{"formula": "BeS", "space_group": "R3m", "property": "relaxed structure and formation energy", "method": {"name": "r²SCAN", "program": "dft", "known_error": "On compounds other than oxides and halides in our tests, it missed measured formation enthalpies by 0.06 eV per atom and volumes by 1.6% on average. Its competing phases and elements may have used any of our builds. Put on one zero, their energies agreed within 0.13 meV per atom in nine of ten, but about one magnetic run in fifty ended in another state."}, "notes": ["A learned potential took the relaxation's first steps, and DFT finished it. No distortion of lower symmetry was looked for, except any that an order of spins or orbitals brings, so the crystal may be unstable against one.", "The hull is built from a list of measured and predicted phases of these elements, in the same method. Most of those were relaxed by a learned potential and then loosely by DFT, which in a few left the potential's cell as it was.", "A label such as Be1 counts that element's sites, in the structure's order.", "The formation energy is relative to hcp Be and orthorhombic S₈.", "The list of phases keeps few compounds that are far from stable, so others may well be bound, and the lowest mixture would then be lower.", "The gap in r²SCAN is typically 20 to 30% too narrow, by our tests."], "values": {"formation_energy_eV_per_atom": -1.221, "energy_above_hull_meV_per_atom": 0, "cohesive_energy_eV_per_atom": 4.6, "band_gap_eV": 3.6, "gap_is_direct": false, "least_direct_gap_eV": 4.66, "density_g_per_cm3": 2.36, "volume_Å3_per_atom": 14.43, "magnetic_order": "none", "dimensions_of_bonding": 3, "is_polar": true, "nearest_neighbours_Å": {"Be–S": 2.11}, "neighbours": {"Be1, Be2, Be3, Be4, Be5, Be6, Be7, Be8, Be9, Be10, Be11, Be12, Be13, Be14, Be15, Be16, Be17, Be18, Be19 and Be20": "4 S at 2.11 to 2.12 Å [BeS₄ tetrahedron]", "S1, S2, S3, S4, S5, S6, S7, S8, S9, S10, S11, S12, S13, S14, S15, S16, S17, S18, S19 and S20": "4 Be at 2.11 to 2.12 Å"}, "shortest_distances_of_other_pairs_Å": {"Be–Be": 3.44}, "lowest_mixture_of_other_formulas": [{"formula": "Be", "share_of_atoms": 0.5}, {"formula": "S", "share_of_atoms": 0.5}], "energy_above_that_mixture_meV_per_atom": -1221}, "measured": ["Measured on BeS (F-43m): band gap 5.5 eV.", "Measured on BeS (F-43m): cohesive energy 824 kJ/mol (heats of formation).", "Measured on BeS (zincblende, F-43m): cohesive energy 200.8 kcal/mol.", "Measured on BeS (cubic, F-43m): density 2.36 g/cm³ (298 K).", "Measured on BeS (ZnS type, F-43m): density 2.36 g/cm³.", "Measured on BeS (F-43m): formation enthalpy -238 kJ/mol (298 K).", "Measured on BeS (F-43m): formation enthalpy -233 kJ/mol (298 K, thermochemical tables).", "Measured on BeS (F-43m): formation enthalpy -55.8 kcal/mol (298 K)."], "structure": {"cell": {"a": 3.442, "c": 168.762}, "sites": [["Be", "3a", 0, 0, 0], ["Be", "3a", 0, 0, 0.0334], ["Be", "3a", 0, 0, 0.0668], ["Be", "3a", 0, 0, 0.1168], ["Be", "3a", 0, 0, 0.1668], ["Be", "3a", 0, 0, 0.2167], ["Be", "3a", 0, 0, 0.2667], ["Be", "3a", 0, 0, 0.3167], ["Be", "3a", 0, 0, 0.3834], ["Be", "3a", 0, 0, 0.4335], ["Be", "3a", 0, 0, 0.4834], ["Be", "3a", 0, 0, 0.5334], ["Be", "3a", 0, 0, 0.5834], ["Be", "3a", 0, 0, 0.6334], ["Be", "3a", 0, 0, 0.6834], ["Be", "3a", 0, 0, 0.7501], ["Be", "3a", 0, 0, 0.8001], ["Be", "3a", 0, 0, 0.8501], ["Be", "3a", 0, 0, 0.9001], ["Be", "3a", 0, 0, 0.95], ["S", "3a", 0, 0, 0.0125], ["S", "3a", 0, 0, 0.0459], ["S", "3a", 0, 0, 0.0793], ["S", "3a", 0, 0, 0.1293], ["S", "3a", 0, 0, 0.1793], ["S", "3a", 0, 0, 0.2292], ["S", "3a", 0, 0, 0.2792], ["S", "3a", 0, 0, 0.3292], ["S", "3a", 0, 0, 0.396], ["S", "3a", 0, 0, 0.446], ["S", "3a", 0, 0, 0.4959], ["S", "3a", 0, 0, 0.5459], ["S", "3a", 0, 0, 0.5959], ["S", "3a", 0, 0, 0.6458], ["S", "3a", 0, 0, 0.6959], ["S", "3a", 0, 0, 0.7626], ["S", "3a", 0, 0, 0.8126], ["S", "3a", 0, 0, 0.8626], ["S", "3a", 0, 0, 0.9125], ["S", "3a", 0, 0, 0.9625]], "relaxed_in": "r²SCAN", "before_relaxation": {"source": "a guess, made by putting other elements into another crystal's structure, and relaxing or resizing it with learned potentials", "space_group": "R3m", "cell": {"a": 3.443, "c": 168.995}, "sites": [["Be", "3a", 0, 0, 0], ["Be", "3a", 0, 0, 0.0334], ["Be", "3a", 0, 0, 0.0667], ["Be", "3a", 0, 0, 0.1167], ["Be", "3a", 0, 0, 0.1667], ["Be", "3a", 0, 0, 0.2167], ["Be", "3a", 0, 0, 0.2667], ["Be", "3a", 0, 0, 0.3167], ["Be", "3a", 0, 0, 0.3834], ["Be", "3a", 0, 0, 0.4334], ["Be", "3a", 0, 0, 0.4834], ["Be", "3a", 0, 0, 0.5334], ["Be", "3a", 0, 0, 0.5834], ["Be", "3a", 0, 0, 0.6333], ["Be", "3a", 0, 0, 0.6833], ["Be", "3a", 0, 0, 0.7501], ["Be", "3a", 0, 0, 0.8], ["Be", "3a", 0, 0, 0.85], ["Be", "3a", 0, 0, 0.9], ["Be", "3a", 0, 0, 0.95], ["S", "3a", 0, 0, 0.0125], ["S", "3a", 0, 0, 0.0459], ["S", "3a", 0, 0, 0.0792], ["S", "3a", 0, 0, 0.1292], ["S", "3a", 0, 0, 0.1792], ["S", "3a", 0, 0, 0.2292], ["S", "3a", 0, 0, 0.2792], ["S", "3a", 0, 0, 0.3291], ["S", "3a", 0, 0, 0.3959], ["S", "3a", 0, 0, 0.4459], ["S", "3a", 0, 0, 0.4959], ["S", "3a", 0, 0, 0.5459], ["S", "3a", 0, 0, 0.5958], ["S", "3a", 0, 0, 0.6458], ["S", "3a", 0, 0, 0.6958], ["S", "3a", 0, 0, 0.7626], ["S", "3a", 0, 0, 0.8125], ["S", "3a", 0, 0, 0.8625], ["S", "3a", 0, 0, 0.9125], ["S", "3a", 0, 0, 0.9625]]}}, "notes_on_the_results": {"notes": ["Through its 4 S, each Be shares corners with 12 Be (Be–S–Be 109 to 110°).", "Another structure of this formula, a measured one (COD 9008836) in space group F-43m, lies 1 meV per atom below the crystal, which counts as a tie, and has nearly the same volume.", "The relaxed crystal is itself among the listed phases, one built by analogy with a form of ZnS.", "No moments survive from a start with parallel spins.", "The band gap is indirect, from Γ to the zone-boundary point k = (0, 0.5, 1). The least direct gap lies at the zone-boundary point k = (0, 0.5, 1). Here k is in the reciprocal axes of the conventional cell."]}, "run_times": {"relaxation_and_ground_state": ["The learned potential PET-MAD, first guess at the structure, which DFT may not use (40 atoms): 14 s on 4 vCPUs (AMD EPYC).", "r²SCAN single point, 2 runs (40 atoms): 15 s (121 k-points) and 16 s (49 k-points, spin-polarised) on 16 vCPUs (AMD EPYC).", "r²SCAN relaxation (40 atoms, 49 k-points, 4 steps): 12 s on 16 vCPUs (AMD EPYC).", "r²SCAN single point with band energies, 2 runs (40 atoms, 49 k-points): 18 s (bands at 30 k-points) and 22 s (bands at 28 k-points) on 16 vCPUs (AMD EPYC).", "Together these used 23 vCPU-minutes."]}}